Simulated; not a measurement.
{"formula": "Sr2PbSnSe4", "space_group": "P2/m", "property": "band gap", "method": {"name": "HSE06, without phonons or spin–orbit coupling, but for the values that name the coupling", "program": "dft", "known_error": "In our tests on 56 compounds of Tl, Pb or Bi, HSE06 without spin–orbit coupling missed the measured gap by 0.5 eV on average, and was usually too wide."}, "notes": ["The change that spin–orbit coupling makes to the gap is from HSE06 made self-consistent with it.", "In our tests on 16 gaps under 4 eV, HSE06 with the coupling was 0.2 eV narrower than measured on average, and it can be 1 eV narrower in an ionic crystal.", "Coordinates of k are in the reciprocal axes of the conventional cell."], "structure": {"cell": {"a": 7.553, "b": 4.362, "c": 7.586, "beta": 109.39}, "sites": [["Sr", "1a", 0, 0, 0], ["Sr", "1e", 0.5, 0.5, 0], ["Pb", "1f", 0, 0.5, 0.5], ["Sn", "1g", 0.5, 0, 0.5], ["Se", "2m", 0.2522, 0, 0.7483], ["Se", "2n", 0.2539, 0.5, 0.2535]], "relaxed_in": "r²SCAN+rVV10", "starting_structure": "a calculated one from the Alexandria database"}, "values": {"band_gap_eV": 1.77, "gap_type": "direct", "valence_top_at": "zone-boundary point k = (0, 0, 0.5)", "conduction_bottom_at": "zone-boundary point k = (0, 0, 0.5)", "least_direct_gap_eV": 1.77, "band_gap_with_spin_orbit_eV": 1.53, "least_direct_gap_with_spin_orbit_eV": 1.53}, "ground_state": {"method": "r²SCAN+rVV10", "program": "dft", "energy_above_hull_meV_per_atom": 50, "band_gap_eV": 1.5, "band_gap_with_spin_orbit_eV": 1.26, "magnetic_order": "none"}, "run_times": {"this_property": ["HSE06 single point with band energies (8 atoms, 54 k-points, bands at 5 k-points): 35 s on 16 vCPUs (Intel Xeon).", "HSE06 single point (8 atoms, 16 k-points): 11 s on 16 vCPUs (Intel Xeon).", "HSE06+SOC single point (8 atoms, 16 k-points): 69 s on 16 vCPUs (Intel Xeon).", "Together these used 31 vCPU-minutes."]}}